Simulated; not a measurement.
{"formula": "NdMnO3", "space_group": "Pnma", "property": "phonon spectrum", "method": {"name": "harmonic phonons by finite displacements in r²SCAN+U", "program": "Our DFT code for the forces and phonopy 4.13 for the interpolation, with our own scripts for the force constants and sums", "known_error": "In our tests of r²SCAN on magnetic insulators, mostly with a U, the highest optical frequency at Γ, without any longitudinal shift, was typically 1% from the measured one and at worst 35% (17 crystals), and the entropy, which lacks the spins' part, up to 22% too low (4)."}, "notes": ["The force constants are from frozen waves at 8 distinct wavevectors, on a superlattice that is at least 10 Å across.", "The k-mesh stands for a supercell 43 Å across, and not the 48 or more that we aim at in a metal, to keep within our limits on one calculation's memory and time.", "The sums over the modes are given whether or not the crystal survives to each temperature, and leave out anharmonicity, thermal expansion and the spins' part.", "The sums also lack the part of the 4f electrons that are held in the core.", "An instability between the calculated wavevectors could be missed, as could a weak one to a uniform strain.", "The Debye temperature is that of a Debye spectrum with the same mean frequency, and can lie far from the usual one, which rests on the sound waves.", "The dispersion's lines are in the reciprocal axes of the conventional cell, and run from Γ up to the wave that doubles the primitive cell. A point with * is interpolated, which is least sure for the lowest branches, and can make a real mode imaginary. Without the LO–TO splitting, its longitudinal modes may be too low at ζ = 0, and any interpolated point is less sure.", "Wavevectors q are in the reciprocal axes of the conventional cell.", "Our tests of these vibrations against measurement had no crystal with a partly filled 4f shell in the core.", "The remaining notes are on the crystal's structure and ground state.", "Nd is calculated as trivalent, with its 4f electrons held in the core, so their moment and levels are left out. Its PAW file is pslibrary's, regenerated with an added f projector that was set by agreement with VASP.", "In our tests on oxides, the gap in r²SCAN with a U missed measured ones by 0.5 eV on average, and was about as often too wide as too narrow.", "r²SCAN+U can choose the wrong magnetic order, or give one to a crystal that really has none."], "caution": "Some of these results are doubtful; see the notes after them.", "structure": {"cell": {"a": 5.852, "b": 7.594, "c": 5.436}, "sites": [["Nd", "4c", 0.071, 0.25, 0.4854], ["Mn", "4a", 0, 0, 0], ["O", "4c", 0.4769, 0.25, 0.5907], ["O", "8d", 0.1838, 0.5456, 0.7145]], "relaxed_in": "r²SCAN+U (U = 1.7 eV on Mn)", "starting_structure": "a measured one from the Crystallography Open Database"}, "values": {"has_imaginary_modes": false, "highest_frequency_cm-1": 638, "optical_frequencies_at_gamma_cm-1": [93, 109, 111, 115, 121, 145, 151, 163, 173, 174, 182, 186, 191, 199, 199, 234, 245, 259, 261, 264, 271, 279, 284, 293, 296, 299, 303, 321, 324, 332, 332, 333, 336, 339, 343, 364, 372, 390, 417, 437, 446, 450, 452, 463, 474, 475, 495, 510, 526, 531, 551, 551, 552, 559, 562, 569, 601], "frequencies_at_zone_boundary_cm-1": {"q = (1/2, 0, 1/2)": [68, 68, 103, 103, 112, 112, 114, 114, 116, 116, 155, 155, 173, 173, 191, 191, 210, 210, 233, 233, 249, 249, 279, 279, 287, 287, 294, 294, 310, 310, 336, 336, 340, 340, 352, 352, 370, 370, 383, 383, 392, 392, 405, 405, 435, 435, 499, 499, 514, 514, 529, 529, 539, 539, 559, 559, 576, 576, 581, 581], "q = (0, 1/2, 0)": [76, 76, 76, 76, 116, 116, 125, 125, 133, 133, 141, 141, 187, 187, 188, 188, 223, 223, 240, 240, 252, 252, 262, 262, 275, 275, 297, 297, 305, 305, 320, 320, 333, 333, 344, 344, 359, 359, 399, 399, 417, 417, 447, 447, 452, 452, 469, 469, 487, 487, 494, 494, 534, 534, 543, 543, 579, 579, 627, 627], "q = (1/2, 0, 0)": [79, 79, 87, 87, 107, 107, 127, 127, 130, 130, 132, 132, 176, 176, 201, 201, 221, 221, 229, 229, 243, 243, 264, 264, 293, 293, 299, 299, 316, 316, 329, 329, 334, 334, 350, 350, 376, 376, 380, 380, 421, 421, 433, 433, 450, 450, 476, 476, 497, 497, 508, 508, 529, 529, 555, 555, 577, 577, 601, 601], "q = (1/2, 1/2, 0)": [83, 83, 83, 83, 101, 101, 101, 101, 142, 142, 142, 142, 206, 206, 206, 206, 220, 220, 220, 220, 248, 248, 248, 248, 292, 292, 292, 292, 315, 315, 315, 315, 366, 366, 366, 366, 380, 380, 380, 380, 419, 419, 419, 419, 477, 477, 477, 477, 487, 487, 487, 487, 520, 520, 520, 520, 607, 607, 607, 607], "q = (0, 0, 1/2)": [85, 85, 87, 87, 95, 95, 124, 124, 130, 130, 147, 147, 178, 178, 205, 205, 210, 210, 235, 235, 250, 250, 263, 263, 275, 275, 299, 299, 300, 300, 307, 307, 327, 327, 360, 360, 370, 370, 390, 390, 414, 414, 416, 416, 433, 433, 486, 486, 501, 501, 525, 525, 528, 528, 554, 554, 603, 603, 604, 604], "q = (1/2, 1/2, 1/2)": [85, 85, 85, 85, 103, 103, 103, 103, 136, 136, 136, 136, 196, 196, 196, 196, 240, 240, 240, 240, 252, 252, 252, 252, 272, 272, 272, 272, 315, 315, 315, 315, 363, 363, 363, 363, 378, 378, 378, 378, 408, 408, 408, 408, 453, 453, 453, 453, 504, 504, 504, 504, 559, 559, 559, 559, 587, 587, 587, 587], "q = (0, 1/2, 1/2)": [85, 85, 101, 101, 102, 102, 114, 114, 122, 122, 126, 126, 212, 212, 214, 214, 219, 219, 229, 229, 247, 247, 251, 251, 263, 263, 282, 282, 311, 311, 316, 316, 326, 326, 344, 344, 397, 397, 398, 398, 405, 405, 429, 429, 462, 462, 463, 463, 488, 488, 502, 502, 526, 526, 542, 542, 612, 612, 615, 615]}, "dispersion_cm-1": {"(ζ, 0, 0)": {"ζ = 0": [0, 0, 0, 93, 109, 111, 115, 121, 145, 151, 163, 173, 174, 182, 186, 191, 199, 199, 234, 245, 259, 261, 264, 271, 279, 284, 293, 296, 299, 303, 321, 324, 332, 332, 333, 336, 339, 343, 364, 372, 390, 417, 437, 446, 450, 452, 463, 474, 475, 495, 510, 526, 531, 551, 551, 552, 559, 562, 569, 601], "ζ = 1/4*": [45, 50, 54, 95, 100, 118, 122, 122, 141, 142, 146, 149, 178, 178, 197, 198, 206, 208, 222, 248, 253, 256, 265, 270, 280, 291, 297, 301, 313, 314, 316, 324, 329, 337, 343, 343, 356, 364, 377, 378, 388, 409, 433, 440, 457, 461, 466, 485, 488, 495, 501, 514, 519, 547, 551, 556, 560, 579, 584, 604], "ζ = 1/2": [79, 79, 87, 87, 107, 107, 127, 127, 130, 130, 132, 132, 176, 176, 201, 201, 221, 221, 229, 229, 243, 243, 264, 264, 293, 293, 299, 299, 316, 316, 329, 329, 334, 334, 350, 350, 376, 376, 380, 380, 421, 421, 433, 433, 450, 450, 476, 476, 497, 497, 508, 508, 529, 529, 555, 555, 577, 577, 601, 601]}, "(0, ζ, 0)": {"ζ = 0": [0, 0, 0, 93, 109, 111, 115, 121, 145, 151, 163, 173, 174, 182, 186, 191, 199, 199, 234, 245, 259, 261, 264, 271, 279, 284, 293, 296, 299, 303, 321, 324, 332, 332, 333, 336, 339, 343, 364, 372, 390, 417, 437, 446, 450, 452, 463, 474, 475, 495, 510, 526, 531, 551, 551, 552, 559, 562, 569, 601], "ζ = 1/4*": [40, 40, 70, 96, 102, 111, 112, 126, 137, 144, 155, 161, 179, 187, 188, 196, 206, 211, 232, 247, 255, 256, 259, 277, 281, 283, 287, 292, 302, 306, 319, 329, 329, 336, 340, 342, 343, 348, 381, 382, 416, 425, 439, 442, 448, 454, 465, 473, 480, 482, 499, 519, 528, 539, 540, 549, 574, 574, 581, 632], "ζ = 1/2": [76, 76, 76, 76, 116, 116, 125, 125, 133, 133, 141, 141, 187, 187, 188, 188, 223, 223, 240, 240, 252, 252, 262, 262, 275, 275, 297, 297, 305, 305, 320, 320, 333, 333, 344, 344, 359, 359, 399, 399, 417, 417, 447, 447, 452, 452, 469, 469, 487, 487, 494, 494, 534, 534, 543, 543, 579, 579, 627, 627]}, "(0, 0, ζ)": {"ζ = 0": [0, 0, 0, 93, 109, 111, 115, 121, 145, 151, 163, 173, 174, 182, 186, 191, 199, 199, 234, 245, 259, 261, 264, 271, 279, 284, 293, 296, 299, 303, 321, 324, 332, 332, 333, 336, 339, 343, 364, 372, 390, 417, 437, 446, 450, 452, 463, 474, 475, 495, 510, 526, 531, 551, 551, 552, 559, 562, 569, 601], "ζ = 1/4*": [47, 52, 96, 98, 100, 106, 113, 117, 129, 142, 150, 158, 175, 184, 193, 194, 209, 212, 237, 243, 250, 251, 269, 275, 275, 281, 282, 298, 300, 308, 311, 319, 328, 328, 345, 349, 353, 357, 369, 375, 410, 410, 424, 425, 448, 461, 462, 498, 500, 502, 505, 517, 519, 542, 551, 558, 562, 585, 598, 607], "ζ = 1/2": [85, 85, 87, 87, 95, 95, 124, 124, 130, 130, 147, 147, 178, 178, 205, 205, 210, 210, 235, 235, 250, 250, 263, 263, 275, 275, 299, 299, 300, 300, 307, 307, 327, 327, 360, 360, 370, 370, 390, 390, 414, 414, 416, 416, 433, 433, 486, 486, 501, 501, 525, 525, 528, 528, 554, 554, 603, 603, 604, 604]}}, "density_of_states": {"bin_width_cm-1": 40, "percent_of_modes": [0, 2, 10, 7, 5, 8, 9, 9, 9, 7, 7, 5, 8, 6, 5, 2]}, "mean_frequency_cm-1": 323, "mean_frequency_by_element_cm-1": {"Nd": 138, "Mn": 285, "O": 397}, "debye_temperature_of_the_mean_frequency_K": 620, "widest_gap_cm-1": 0, "zero_point_energy_meV_per_atom": 60.1, "vibrational_free_energy_meV_per_atom": {"50 K": 60, "100 K": 58, "200 K": 49, "298 K": 32, "600 K": -58, "1000 K": -233}, "vibrational_entropy_J_per_K_mol_atoms": {"50 K": 1.2, "100 K": 4.7, "200 K": 13.1, "298 K": 20.3, "600 K": 35.7, "1000 K": 48.0}, "isochoric_heat_capacity_J_per_K_mol_atoms": {"50 K": 2.8, "100 K": 8.0, "200 K": 16.1, "298 K": 20.0, "600 K": 23.5, "1000 K": 24.4}, "isochoric_specific_heat_at_298_K_J_per_g_K": 0.404, "mean_on_site_force_constant_N_per_m": {"Nd": 205, "Mn": 318, "O": 163}, "rms_displacement_along_one_axis_at_298_K_Å": {"Nd": 0.069, "Mn": 0.064, "O": 0.079}, "rms_displacement_along_one_axis_at_0_K_Å": {"Nd": 0.032, "Mn": 0.037, "O": 0.056}, "rms_displacement_by_axis_at_298_K_Å": {"Nd": {"a": 0.073, "b": 0.066, "c": 0.068}, "Mn": {"a": 0.074, "b": 0.059, "c": 0.059}, "O": {"a": 0.086, "b": 0.076, "c": 0.075}}}, "measured": ["Measured: highest zone-centre phonon 606.2 cm⁻¹ (polarized micro-Raman at room temperature)."], "ground_state": {"method": "r²SCAN+U", "program": "our DFT code", "energy_above_hull_meV_per_atom": 0, "magnetic_order_without_4f_moments": "ferromagnetic"}, "notes_on_the_results": {"notes": ["With so small a gap the electrons are smeared by 0.15 eV, as a metal's are, which can put some of them across it.", "The band gap in r²SCAN+U is too small for Born charges, so the LO–TO splitting is left out near Γ, and the top of each band of modes may be too low. So may the highest frequency, and any gap between the bands may be too wide or not be real.", "The zone's boundary is listed only where a wave doubles the cell. The softest mode there has 79% of its kinetic energy on Nd, 11% on Mn and 10% on O. Nd moves furthest.", "The spectrum has no gap wider than 6 cm⁻¹.", "The forces are those of its calculated ferromagnetic order at 0 K.", "The remaining notes are on the crystal's structure and ground state.", "The gap depends on the magnetic order: on the k-points of the final runs in r²SCAN+U, an order with opposed spins at +5.6 meV per Mn has a gap about 1.1 eV wider than the given order's."]}, "run_times": {"this_property": ["Our DFT code, r²SCAN+U single point, 81 runs (spin-polarised): from 46 s (20 atoms, 256 k-points) to 7.1 min (40 atoms, 128 k-points) on 16 vCPUs (Intel Xeon), summing to 5.4 h.", "phonopy, phonon spectrum and thermal properties from given force constants (20 atoms): 3 s on 4 vCPUs (AMD EPYC).", "phonopy, phonon density of states from given force constants (20 atoms): 2 s on 4 vCPUs (AMD EPYC).", "phonopy, phonon dispersion from given force constants (20 atoms): 2 s on 4 vCPUs (AMD EPYC).", "Together these used 87 vCPU-hours."]}}